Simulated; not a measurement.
{"formula": "Ca2Pd2Ag", "space_group": "Immm", "property": "surface energy and work function", "of": {"face": "(0 1 1)", "termination": "Ca, with Pd at 0.14 Å beneath it as cut"}, "method": {"name": "r²SCAN on a slab", "program": "dft", "known_error": "In our r²SCAN tests, work functions were 0.2 eV too low on average and up to 0.7 (37 faces of 16 crystals), and five elements' mean surface energies within 21% of measurement; compounds' are untested."}, "notes": ["The surface stress is rough: in our test on one face of a metal, it went from 0.8 to 1.9 N/m with the mesh and the thickness.", "The cut breaks 17.5 Ca–Pd (3.12 Å), 8.7 Ca–Ag (3.36 Å), 4.4 Ca–Ca (3.41 Å) and 4.4 Pd–Pd (2.68 Å) bonds per nm², for the two new faces together.", "The slab is bare and stoichiometric. A learned potential (PET-OMat) chose its cut and starting positions, from which r²SCAN relaxed it. A reconstruction may have been missed, and no other thickness was tried."], "structure": {"cell": {"a": 4.475, "b": 5.787, "c": 8.421}, "sites": [["Ca", "4i", 0, 0, 0.2975], ["Pd", "4g", 0, 0.2689, 0], ["Ag", "2b", 0, 0.5, 0.5]], "relaxed_in": "r²SCAN", "starting_structure": "a calculated one from the Materials Project", "slab": {"atoms": 15, "thickness_A": 14.3, "surface_cell": {"a": 4.48, "b": 5.58, "gamma": 66.3}}}, "values": {"surface_energy_J_per_m2": 0.97, "work_function_eV": 3.04, "tensile_surface_stress_averaged_over_directions_N_per_m": 0.8, "outer_atoms_move_out_from_slab_middle_A": {"Ca": 0.01}}, "ground_state": {"method": "r²SCAN", "program": "dft", "energy_above_hull_meV_per_atom": 0, "magnetic_order": "none"}, "notes_on_the_results": {"notes": ["Another cut of this face gives 0.97 J/m²."]}, "run_times": {"this_property": ["The learned potential PET-OMat, first guess at the structure, which DFT may not use (5 atoms): 8 s on 4 vCPUs (Intel Xeon).", "The learned potential PET-OMat, screening and relaxations of candidate slabs, 3 runs (at most 112 atoms): from 34 s (1 face) to 78 s (12 faces) on 16 vCPUs, summing to 2.5 min.", "r²SCAN relaxation in a fixed cell, 2 runs (cell with vacuum): 42 s (15 atoms, 81 k-points, 3 steps) and 96 s (20 atoms, 63 k-points, 4 steps) on 4 vCPUs (Intel Xeon).", "r²SCAN single point, 5 runs: from 45 s (15 atoms, 169 k-points, cell with vacuum) to 2.0 min (20 atoms, 130 k-points, cell with vacuum) on 4 vCPUs, summing to 6.2 min.", "r²SCAN relaxation in a fixed cell, 3 runs (cell with vacuum, 4 steps): from 25 s (20 atoms, 49 k-points) to 1.7 min (40 atoms, 28 k-points) on 16 vCPUs, summing to 3.0 min.", "r²SCAN single point, 4 runs: from 25 s (20 atoms, 100 k-points, cell with vacuum) to 64 s (40 atoms, 60 k-points, cell with vacuum) on 16 vCPUs (AMD EPYC), summing to 2.9 min.", "r²SCAN single point (5 atoms, 1,700 k-points): 44 s on 4 vCPUs (Intel Xeon).", "Together these used 2.9 vCPU-hours.", "These runs were for 5 cuts of its faces together."]}}